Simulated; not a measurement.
{"formula": "YbTe", "space_group": "Fm-3m", "property": "a first look at the mean thermal expansion and, from orthorhombic up, each axis's", "method": {"name": "quasi-harmonic phonons in a learned potential, starting from the crystal as relaxed in r²SCAN+rVV10", "program": "the learned potential PET-OMat", "settings": {"potential": "PET-OMat"}, "run_in": "PET-OMat", "by_quantity": ["bulk modulus: PET-OMat, Reuss's bound at 300 K, on a structure that the potential relaxed and DFT didn't", "Grüneisen parameter, linear thermal expansion: PET-OMat, quasi-harmonic to first order, on a structure that the potential relaxed and DFT didn't, at 300 K", "heat capacity: PET-OMat, quasi-harmonic to first order, at constant pressure, on a structure that the potential relaxed and DFT didn't, at 300 K", "mean linear thermal expansion: PET-OMat, quasi-harmonic to first order, on a structure that the potential relaxed and DFT didn't"], "in_general": "The potential, not DFT, relaxes the crystal, whose phonons are calculated with it pulled and pushed. Grüneisen's relation gives the expansion, at the volume of 0 K. A potential's phonons can change erratically with strain. Which axis expands most is often wrong. The potential gives the forces and stresses. Our own scripts relax the crystal and take its compliance and force constants by finite differences, phonopy interpolates those, and the scripts sum over the modes.", "caveats": ["This first-order formula was chosen here over the full quasi-harmonic one because it matched measured expansions better, and this crystal may have been among those compared."]}, "values": {"mean_linear_thermal_expansion_at_300_K_by_a_learned_potential_in_10⁻⁶/K": 12.5, "mean_linear_thermal_expansion_from_300_to_1000_K_by_a_learned_potential_in_10⁻⁶/K": 12.8, "mean_Grüneisen_parameter_at_300_K_by_a_learned_potential": 1.65, "thermal_pressure_coefficient_at_300_K_by_a_learned_potential_in_MPa/K": 2.41, "Reuss_bulk_modulus_at_300_K_by_a_learned_potential_in_GPa": "61.2 (and 65.0 at 0 K without vibrations)", "heat_capacity_at_constant_pressure_at_300_K_by_a_learned_potential_in_J/(K·mol_of_atoms)": 24.9, "thermal_expansion_along_a_at_300_K_by_a_learned_potential_in_10⁻⁶/K": 12.5, "thermal_expansion_along_b_at_300_K_by_a_learned_potential_in_10⁻⁶/K": 12.5, "thermal_expansion_along_c_at_300_K_by_a_learned_potential_in_10⁻⁶/K": 12.5}, "structure": {"cell": {"a": 6.226}, "sites": [["Yb", "4a", 0, 0, 0], ["Te", "4b", 0.5, 0.5, 0.5]], "relaxed_in": "r²SCAN+rVV10", "starting_structure": "a measured one from the Crystallography Open Database"}, "notes_on_the_results": {"notes": ["Thermal expansion, quasi-harmonic to first order, in the learned potential PET-OMat, which learned PBE. The potential itself relaxed the crystal, to 27.69 Å³ per atom (8% less than in r²SCAN+rVV10), and every value here is for that structure, which DFT didn't relax. The phonons are on a dense mesh, with the crystal pulled and pushed a little. It leaves out electrons, spins, defects, melting and other changes of phase, and any anharmonicity beyond the modes' shift with strain. PET-OMat learned Yb at one fixed valence.", "Structure as PET-OMat, and not DFT, relaxed it: {\"group\": \"Fm-3m\", \"cell\": {\"a\": 6.051}, \"sites\": [[\"Yb\", \"4a\", 0, 0, 0], [\"Te\", \"4b\", 0.5, 0.5, 0.5]]} Neighbours: Yb has 6 Te at 3.03 Å [YbTe₆ octahedron]. Te has 6 Yb at 3.03 Å.", "At 300 K the mean linear coefficient is 12.5 × 10⁻⁶/K. The mean coefficient is 10.3 at 100 K, 12.1 at 200 K, 12.7 at 400 K, 12.8 at 500 K, 12.8 at 700 K, 12.8 at 1000 K and 12.9 at 1300 K, and averages 12.8 from 300 to 1000 K. The modes and the stiffness are kept as at 0 K, so a real crystal's coefficient usually rises further when hot.", "At 300 K the coefficient is the mean Grüneisen parameter, 1.65, times the heat capacity, 1.46 J/(K cm³), over three times the bulk modulus, 64.0 GPa by Reuss's bound, all at the volume that zero-point motion gives at 0 K. The first two multiply to the thermal pressure coefficient, by which the pressure rises at fixed volume: 2.41 MPa/K.", "The lowest third of the modes, at 43 cm⁻¹ on average and with 68% of their kinetic energy on Yb, have a Grüneisen parameter of 0.63, and add 1.6 × 10⁻⁶/K to the mean coefficient. For the middle third (101 cm⁻¹, 50% on Te) those are 2.19 and 5.5, and for the highest (142 cm⁻¹, 68% on Te) 2.17 and 5.4.", "Zero-point motion changes the static crystal's volume by +0.31%, and warming to 300 K by a further +0.88%. That takes the bulk modulus from the static crystal's 65.0 GPa to 61.2. The heat capacity at 300 K is 24.4 J/(K·mol of atoms) at constant volume, and 24.9 at constant pressure."]}, "run_times": {"this_calculation": ["The learned potential PET-OMat, relaxation (2 atoms): 7 s on 4 vCPUs (AMD EPYC).", "The learned potential PET-OMat, relaxation, and quasi-harmonic phonons in supercells (2-atom unit cell): 23 s on 4 vCPUs (AMD EPYC).", "Together these used 2.0 vCPU-minutes."]}}